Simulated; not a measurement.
{"formula": "Na2Ga2GeS6", "space_group": "Fdd2", "property": "relaxed structure and ground state", "method": {"name": "LAK", "program": "VASP 6.6.1", "in_general": "The crystal is relaxed with density functional theory in VASP, a plane-wave PAW code, using LAK, a meta-GGA functional, with spin. DFT starts from a learned potential's guess (PET-MAD or PET-OMat) where that lies near the starting structure, and from the starting structure too where the guess goes far. A few collinear magnetic orders are tried wherever a moment survives, and the relaxation keeps the starting symmetry unless such an order lowers it. All this is at 0 K, for perfectly ordered crystals, without zero-point energy, spin–orbit coupling, a Hubbard U or long-range dispersion forces. VASP gives the energies, forces and stresses, and our own optimiser moves the atoms and the cell, with the stress corrected for the finite cutoff."}, "structure": {"cell": {"a": 12.673, "b": 22.966, "c": 7.271}, "sites": [["Na", "16b", 0.082, 0.2051, 0], ["Ga", "16b", 0.109, 0.1166, 0.542], ["Ge", "8a", 0, 0, 0.2521], ["S", "16b", 0.0525, 0.4254, 0.5799], ["S", "16b", 0.0642, 0.3625, 0.0756], ["S", "16b", 0.1109, 0.2739, 0.6773]], "relaxed_in": "LAK", "starting_structure": "a measured one from the Crystallography Open Database", "before_relaxation": {"space_group": "Fdd2", "cell": {"a": 12.405, "b": 22.73, "c": 7.274}, "sites": [["Na", "16b", 0.0814, 0.2052, 0], ["Ga", "16b", 0.1151, 0.1153, 0.5307], ["Ge", "8a", 0, 0, 0.259], ["S", "16b", 0.0478, 0.4241, 0.5792], ["S", "16b", 0.0608, 0.3635, 0.0667], ["S", "16b", 0.1069, 0.2725, 0.6837]]}}, "values": {"volume_Å3_per_atom": 24.05, "density_g_per_cm3": 2.83, "formation_energy_eV_per_atom": -1.009, "band_gap_eV": 3.4, "least_direct_gap_eV": 3.4, "magnetic_order": "none"}, "measured": ["Measured at an unlisted temperature: a = 12.405 Å, b = 22.730 Å and c = 7.274 Å (Yohannan and Vidyasagar, Journal of Solid State Chemistry, 2016; COD 1561497). The relaxed volume is 3.2% larger. In the measured cell, the relaxed fractional coordinates put every atom within 0.11 Å of its measured place."], "notes_on_the_results": {"notes": ["Relaxed Na₂Ga₂GeS₆: space group Fdd2, 22 atoms in the primitive cell, 24.05 Å³ per atom, 2.83 g/cm³", "Neighbours: Na has 5 S (4 at 2.80 to 2.89 and 1 at 3.50 Å) [1 more S at 3.66 Å]. Ga has 4 S at 2.26 to 2.34 Å [GaS₄ tetrahedron, angles 102 to 115°]. Ge has 4 S (2 at 2.22 and 2 at 2.24 Å) [GeS₄ tetrahedron]. S1 has 1 Ge at 2.22 Å, 1 Ga at 2.34 Å (Ge–S–Ga 103°) and 2 Na at 2.89 and 3.50 Å. S2 has 2 Ga at 2.26 and 2.28 Å (108° apart) and 1 Na at 2.80 Å. S3 has 1 Ge at 2.24 Å, 1 Ga at 2.32 Å (Ge–S–Ga 107°) and 2 Na at 2.80 and 2.85 Å. The shortest Ga–Ge distance is 3.56 Å, Ga–Ga 3.67 Å and Na–Ga 3.90 Å.", "Formation energy: −1.009 eV per atom, from bcc Na (space group Im-3m), α-Ga (space group Cmce), Ge (space group Fd-3m) and orthorhombic S₈ (space group Fddd).", "Magnetism: no moments survive from a start with parallel spins.", "Band gap (LAK): 3.40 eV, direct, at Γ."]}, "run_times": {"this_calculation": ["VASP, LAK single point (22 atoms, 15 k-points, spin-polarised, light settings): 12 min on 4 vCPUs (AMD EPYC).", "VASP, LAK single point (22 atoms, 48 k-points): 10 min on 16 vCPUs (AMD EPYC).", "The learned potential PET-OMat, finite-difference Hessian to precondition DFT's relaxation (22 atoms): 12 s on 4 vCPUs (AMD EPYC).", "VASP, LAK relaxation (22 atoms, 15 k-points, 9 steps): 32 min on 16 vCPUs (AMD EPYC).", "VASP, LAK single point with band energies (22 atoms, 20 k-points, bands at 31 k-points): 17 min on 16 vCPUs (AMD EPYC).", "Together these used 17 vCPU-hours."]}}